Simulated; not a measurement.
{"formula": "KH3Se2O8", "space_group": "P2_1/c", "property": "point defect", "of": {"defect": "interstitial H"}, "method": {"name": "r²SCAN supercell at one k-point, searched from several starting structures in PBEsol, corrected for its size, and set against HSE06's band edges", "program": "VASP 6.6.1, with our DFT code for the band edges and the permittivity, and pydefect 0.10.1 for the correction", "known_error": "This sort of defect wasn't checked systematically, but donors' levels deeper than 0.1 eV were 0.4 eV from measured ones on average, and anion vacancies' 0.6 eV, and localised holes were up to 0.8 eV too deep; formation energies were 0.5 eV off for Schottky and Frenkel pairs, nearly all in halides, and a like calculation of neutral oxygen vacancies was 0.8 eV off."}, "notes": ["Charges from +1 to −1 were calculated, in a supercell of 112 atoms whose images lie 9.4 Å apart. There, at one mean-value k-point, away from Γ, VASP relaxed eleven defect structures with PBEsol, and then, with r²SCAN, the best at each charge that the defect held. A relaxation stops, often at its first step in the second functional, once it is predicted to gain under 4 meV more in the first or 8 meV in the second, and that gain is counted. One that runs out of steps may have up to 50 meV left. The size correction (after Kumagai and Oba) uses a static permittivity of 4.6 to 5.8 by axis.", "The remaining notes are on the crystal's structure and ground state.", "The gap in r²SCAN is typically 20 to 30% too narrow, by our tests."], "caution": "Some of these results are doubtful; see the notes after them.", "values": {"host_band_gap_eV": 5.83, "stable_charges": [1, 0, -1], "transition_levels": [{"charges": "+1/0", "above_valence_band_eV": null, "below_conduction_band_eV": null}, {"charges": "0/-1", "above_valence_band_eV": 2.94, "below_conduction_band_eV": 2.89, "kind": "hole localised at the defect"}], "formation_energy_with_fermi_level_at_valence_band_top_eV": {"+1": -1.78, "0": 0.69, "-1": 3.63}, "formation_energy_with_fermi_level_in_mid_gap_eV": 0.69, "growth_for_these_energies": {"chemical_potentials_from_elements_at_0_K_eV": {"H": -1.61}, "in_equilibrium_with": ["solid SeO₂ from the Materials Project", "solid (H₃O)HSeO₄ from the Materials Project"]}, "unpaired_electrons": {"+1": 0, "0": 1, "-1": 0}}, "structure": {"cell": {"a": 7.87, "b": 11.998, "c": 8.688, "beta": 111.07}, "sites": [["K", "4e", 0.1343, 0.2473, 0.0471], ["H", "4e", 0.2288, 0.5744, 0.4996], ["H", "4e", 0.2602, 0.6254, 0.8465], ["H", "4e", 0.3504, 0.571, 0.2029], ["Se", "4e", 0.0564, 0.4996, 0.2549], ["Se", "4e", 0.4315, 0.7163, 0.0763], ["O", "4e", 0.0485, 0.62, 0.7645], ["O", "4e", 0.0697, 0.1095, 0.278], ["O", "4e", 0.192, 0.0041, 0.649], ["O", "4e", 0.1933, 0.4964, 0.4625], ["O", "4e", 0.2497, 0.7098, 0.5442], ["O", "4e", 0.3782, 0.2206, 0.8802], ["O", "4e", 0.3975, 0.6345, 0.9066], ["O", "4e", 0.46, 0.626, 0.2347]], "relaxed_in": "r²SCAN", "starting_structure": "a measured one from the Crystallography Open Database"}, "ground_state": {"method": "r²SCAN", "program": "our DFT code", "energy_above_hull_meV_per_atom": 2, "magnetic_order": "none"}, "notes_on_the_results": {"notes": ["Aligned by the mean electrostatic potential, HSE06's valence-band top lies 0.84 eV below r²SCAN's, and its conduction-band bottom 0.51 eV above r²SCAN's, whose gap is 4.48 eV with the supercell's settings. Unless it is said below, a deep level stays put while those edges move, so its depth changes by that edge's shift.", "The level (+1/0) isn't settled, since if the localised hole comes out too deep, it comes out too near the valence band. The crossing (+1/−1) doesn't depend on that, and lies 2.70 eV above the valence-band top. At the level (0/−1) the hole is localised on and around one Se (one with 3 O neighbours). Its energy is taken from the orbital that it empties, in the distorted cell with that orbital filled, since r²SCAN would spread it out, and moves with the valence-band top from r²SCAN to HSE06. In our tests holes that spread this far over their neighbours came out 0.2 to 0.3 eV too deep in a cell of the usual size.", "At a charge of +1, it has 1 O at 1.00 Å. At a charge of −1, it has 1 O at 0.97 Å, and one O atom has moved 1.2 Å towards it. At a charge of 0 the defect has the localised hole. 28% of its orbital is on one Se, with 66% in all on four O nearby. The Se's 3 bonds to O, of 1.63 to 1.79 Å, shorten by between 0.00 and 0.12 Å. The Se moves 0.29 Å relative to those neighbours. Two other bonds of 1.18 to 1.64 Å, each between one H and one O, shorten by between 0.16 and 0.63 Å. Farther out, one H at 2.38 Å moves most, by 0.72 Å.", "By these energies the crystal can't form from H₂ and O₂ at 1000 K and 1 bar (−0.71 eV for H and −1.10 eV for O), so the growth that needs the least of those gases is taken, whether or not it is the best. From H₂ gas at 1000 K and 1 bar, whatever else that would form, H⁺ costs −2.68 eV with the Fermi level at the valence-band top.", "The following capture's numbers are only for information, and aren't settled, since the carrier is loosely trapped, and in GaN such a one's emission came out 0.8 eV too low. At a charge of 0 the defect can capture an electron from the conduction-band bottom, which frees 2.89 eV. The atoms then move, by 5.6 amu^½ Å in mass-weighted distance, and give 1.73 eV to phonons, so the emission peaks at 1.16 eV. Of that relaxation, 0.45 eV is the correction for the cell's size, mostly for the ions' polarisation beyond it. The motion and its forces are only those within the cell. By the forces that set off that motion, the phonons' mean energy is 93 meV, and so the Huang–Rhys factor is 19. That makes the band 0.94 eV wide at half its height in the cold, and 0.97 eV at 300 K. The two states' parabolas cross 0.20 eV up, which is the classical barrier to capture without light. Any error in HSE06's gap passes into these energies.", "H is bonded at −1 as it is at +1, so it isn't a hydride there, and the two electrons are on the host. By this method a hole also traps itself in the perfect crystal, by 1.46 eV, so no more than the rest of its depth binds it to the defect.", "These numbers aren't settled, and are only for information. Counted from the valence-band top, the runs put the level (+1/0) at 2.47 eV.", "Steam and hydrogen's other gaseous compounds are counted only as solids at 0 K, so in a crystal that hydrogen reduces easily the true formation energy is higher. With the Fermi level less than 1.78 eV above the valence-band top, or less than 2.20 eV below the conduction-band bottom, its energy is below zero, so it would form until it had pushed the Fermi level back.", "The charge 0 is stable by only 0.23 eV, which is within this method's error, so it may not be stable at all. Only its likeliest places were calculated, so a lower one may have been missed. Only the nearest neighbours are listed, so longer bonds may be left out. HSE06 often makes so wide a gap too narrow, by a few tenths of an eV or, in the widest, by over 2 eV, so levels may lie further from one edge or both than is given, and one just inside the true gap may be missed. The edges' error also passes into the formation energies of charged states, and of those with a shallow or localised carrier."]}, "run_times": {"this_property": ["Our DFT code, r²SCAN single point (56 atoms, 12 k-points): 16 s on 16 vCPUs (Intel Xeon).", "Our DFT code, HSE06 single point with band energies (56 atoms, 8 k-points, bands at 1 k-point): 4.1 min on 32 vCPUs (Intel Xeon).", "Our DFT code, r²SCAN single point with band energies (56 atoms, 24 k-points, bands at 4 k-points): 23 s on 16 vCPUs (Intel Xeon).", "Our DFT code, r²SCAN DFPT Γ-point phonons, permittivity and Born charges with their ground state (56 atoms, 12 k-points, further k-points of its own for the field's response): 4.4 min on 16 vCPUs (Intel Xeon).", "pydefect, finite-size charge corrections, 19 runs: 2 to 8 s each on 4 vCPUs, summing to 57 s.", "Its runs, timed or not, include those on the perfect crystal, and any on an element, but not those behind its hull of competing phases."]}}